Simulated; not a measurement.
{"formula": "TlCa2BiCl8", "space_group": "P2/m", "property": "effective masses", "method": {"name": "r²SCAN+rVV10 without spin–orbit coupling or phonons, as the bare bands' conductivity masses, averaged over each edge's carriers at 300 K", "program": "The DFT code and BoltzTraP2 26.3.1", "known_error": "Without spin–orbit coupling, masses in compounds of Tl, Pb, Bi, Po or At can be far off, and in our tests on two lead chalcogenides were about four times the measured ones or more."}, "notes": ["A carrier's mass is the harmonic mean over directions.", "The distance to the next band is the least at one k-point, among the states within 0.1 eV of the edge.", "Spin–orbit coupling on its heavy atoms can change the masses markedly.", "Values are capped at 50 mₑ. A heavier mass is only rough, and the interpolation's noise can make it far too light.", "Coordinates of k are in the reciprocal axes of the conventional cell.", "The remaining notes are on the crystal's structure and ground state.", "Without spin–orbit coupling, the gap in r²SCAN+rVV10 of a compound of Pb, Bi or Po can be far wider than the real one, as it is in PbTe and Bi₂Te₃.", "With spin–orbit coupling a gap in r²SCAN+rVV10 is usually too narrow, so it needn't be nearer the real one than the gap without."], "structure": {"cell": {"a": 6.329, "b": 8.57, "c": 6.574, "beta": 90.05}, "sites": [["Tl", "1a", 0, 0, 0], ["Ca", "2l", 0.5, 0.2458, 0.5], ["Bi", "1b", 0, 0.5, 0], ["Cl", "2m", 0.2642, 0, 0.6164], ["Cl", "2n", 0.2539, 0.5, 0.6548], ["Cl", "4o", 0.2612, 0.282, 0.157]], "relaxed_in": "r²SCAN+rVV10", "starting_structure": "a calculated one from the Alexandria database"}, "values": {"electron_mass_mₑ": 1.1, "electron_masses_by_direction_mₑ": {"along [10−1]": 0.39, "along [101]": 4.8, "along b": "over 50"}, "electron_density_of_states_mass_mₑ": 3.3, "effective_density_of_conduction_states_at_300_K_per_cm3": 1.5e+20, "conduction_bottom_at": "zone-boundary point k = (0.5, 0, 0)", "distance_to_the_next_conduction_band_eV": 0.25, "hole_mass_mₑ": 1.5, "hole_masses_by_direction_mₑ": {"along [10−1]": 0.78, "along b": 1.6, "at 4° from [101]": 15}, "hole_density_of_states_mass_mₑ": 2.4, "effective_density_of_valence_states_at_300_K_per_cm3": 9.5e+19, "valence_top_at": "zone-boundary point k = (0.5, 0.5, 0)", "distance_to_the_next_valence_band_eV": 0.95}, "ground_state": {"method": "r²SCAN+rVV10", "program": "dft", "energy_above_hull_meV_per_atom": 69, "magnetic_order": "none"}, "notes_on_the_results": {"notes": ["The conduction band comes within 0.02 eV of its bottom at the zone-boundary point k = (0.5, 0.5, 0) too.", "Electrons, whose edge lies at the zone-boundary point k = (0.5, 0, 0): 0.39 mₑ along [10−1], 4.75 along [101] and 2000 along b, with a harmonic mean of 1.09. Their band comes within 0.02 eV of that edge at the zone-boundary point k = (0.5, 0.5, 0), where the gap counts as direct. Their density-of-states mass, with all bands and valleys, is 3.32 mₑ. At the edge's own wavevector, the next band lies 0.48 eV higher. Among the states within 0.1 eV of the edge, that vertical distance falls to about 0.25 eV."]}, "run_times": {"this_property": ["r²SCAN+rVV10 single point with band energies, 5 runs (12 atoms, 36 k-points): from 10 s (bands at 320 k-points) to 17 s (bands at 258 k-points) on 16 vCPUs, summing to 71 s.", "BoltzTraP2, band interpolation and Boltzmann transport (12 atoms, 3 bands, 546 irreducible k-points): 4 s on 4 vCPUs (AMD EPYC).", "Together these used 19 vCPU-minutes."]}}